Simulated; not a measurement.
{"formula": "PbCo2V2O8", "space_group": "I4_1cd", "property": "effective masses", "method": {"name": "r²SCAN+U without spin–orbit coupling or phonons, as the bare bands' conductivity masses, averaged over each edge's carriers at 300 K", "program": "The DFT code and BoltzTraP2 26.3.1"}, "notes": ["A carrier's mass is the harmonic mean over directions.", "The distance to the next band is the least at one k-point, among the states within 0.1 eV of the edge.", "Spin–orbit coupling on its heavy atoms can change the masses markedly.", "The moments are held in their order, which a real crystal may have lost at 300 K. Another order, even of nearly the same energy, can halve or double a heavy mass.", "These masses can depend strongly on the U, and with the same U two codes differed by a quarter in one of our tests. Real carriers in such a crystal may hop as small polarons, which are left out.", "The remaining notes are on the crystal's structure and ground state.", "In our tests on oxides, the gap in r²SCAN with a U missed measured ones by 0.5 eV on average, and was about as often too wide as too narrow.", "r²SCAN+U can choose the wrong magnetic order, or give one to a crystal that really has none."], "caution": "Some of these results are doubtful; see the notes after them.", "values": {"electron_mass_mₑ": 7.3, "electron_masses_by_direction_mₑ": {"in the ab plane": 6.5, "along c": 9.9}, "electron_density_of_states_mass_mₑ": 7.6, "effective_density_of_conduction_states_at_300_K_per_cm3": 5.2e+20, "conduction_bottom_at": "Γ", "distance_to_the_next_conduction_band_of_its_spin_eV": 0.0, "hole_mass_mₑ": 9.7, "hole_masses_by_direction_mₑ": {"in the ab plane": 22, "along c": 4.5}, "hole_density_of_states_mass_mₑ": 7.8, "effective_density_of_valence_states_at_300_K_per_cm3": 5.4e+20, "valence_top_at": "Γ", "distance_to_the_next_valence_band_of_its_spin_eV": 0.0}, "structure": {"cell": {"a": 12.37, "c": 8.48}, "sites": [["Pb", "8a", 0, 0, 0], ["Co", "16b", 0.1677, 0.1718, 0.3329], ["V", "16b", 0.0796, 0.2634, 0.9644], ["O", "16b", 0.0018, 0.1758, 0.3655], ["O", "16b", 0.0049, 0.3528, 0.5609], ["O", "16b", 0.1569, 0.1873, 0.0925], ["O", "16b", 0.1606, 0.3292, 0.8284]], "relaxed_in": "r²SCAN+U (U = 2.3 eV on Co and 1 eV on V)", "starting_structure": "a calculated one from the Materials Project"}, "ground_state": {"method": "r²SCAN+U", "program": "dft", "energy_above_hull_meV_per_atom": 0, "magnetic_order": "antiferromagnetic"}, "notes_on_the_results": {"on_the_method": {"known_error": "We have no test on magnets or on bands as narrow as its electrons' and holes', whose masses depend strongly on the functional and the U, and whose real carriers often hop as small polarons."}}, "run_times": {"this_property": ["r²SCAN+U single point with band energies, 8 runs (52 atoms, 81 k-points, spin-polarised): from 4.8 min (bands at 24 k-points) to 32 min (bands at 160 k-points) on 16 vCPUs, summing to 2.5 h.", "BoltzTraP2, band interpolation and Boltzmann transport (52 atoms, 46 bands, 250 irreducible k-points): 9 s on 4 vCPUs (AMD EPYC).", "Together these used 39 vCPU-hours."]}}